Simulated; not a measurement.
{"formula": "Sm3FeGaS7", "space_group": "P6_3", "property": "orbital make-up of the electronic states", "method": {"name": "r²SCAN, with Löwdin's projections of the states", "program": "our DFT code", "known_error": "In our tests on 61 crystals, our DFT code and VASP agreed within 0.05 eV on a centre and 1 point on a share nine times in ten, but another choice of orbitals often changes a share by 10 to 60% of itself, and typically moves a centre by 0.1 eV, or by 0.3 for an early metal's d and 0.7 for a metal's p."}, "notes": ["Our DFT code projects the states on free atoms' orbitals, made orthogonal by Löwdin's method, and our own script averages over energy, so counts and shares are approximate.", "A shell's centre is the mean energy of the middle 80% of its filled states, over all its element's atoms, and its marks are the means around their 10% and 90% points. Its count includes its share of the bonds, so a formally empty shell has one too.", "Energies are from the valence-band top, and states are counted down to −12 eV, or −17 for Sm 5d, Ga 4s, Ga 4p and S 3p. A shell may have gaps between its marks, so its centre is a mean and needn't be a level. Weight in a distant band can pull a mark far out, and the centre too.", "The shares of the highest filled and the lowest empty state are means over any states that are degenerate with them. Those within 0.3 eV can differ, since a flatter band nearby can outweigh that state.", "The rest of the states lies in shells that aren't named, such as most elements' outer s, or in no orbital, as between the atoms. Most metals' empty p shells aren't projected on, so their neighbours' counts and shares take in part of that weight.", "The d shell of Sm is wide enough to take in part of the neighbours' states, so its weight in the filled states can be too high.", "The remaining notes are on the crystal's structure and ground state.", "Sm is calculated as trivalent, with its 4f electrons held in the core, so their moment and levels are left out. Its PAW file is pslibrary's, regenerated with an added f projector that was set by agreement with VASP.", "Sm's empty 4f level may really lie below the conduction band, and narrow the gap.", "r²SCAN can choose the wrong magnetic order, or give one to a crystal that really has none."], "caution": "The crystal's structure or ground state is in some doubt; see the notes after the results.", "values": {"filled_shells": {"Sm 5d": {"electrons_per_atom": 1.8, "centre_eV": null, "lower_mark_eV": null, "upper_mark_eV": -2.0}, "Fe 3d": {"electrons_per_atom": 6.4, "centre_eV": -3.24, "lower_mark_eV": -5.1, "upper_mark_eV": -0.5}, "Ga 4s": {"electrons_per_atom": 0.9, "centre_eV": -8.64, "lower_mark_eV": -13.9, "upper_mark_eV": -5.2}, "Ga 4p": {"electrons_per_atom": 1.7, "centre_eV": null, "lower_mark_eV": null, "upper_mark_eV": -2.7}, "S 3p": {"electrons_per_atom": 4.7, "centre_eV": -3.2, "lower_mark_eV": -5.2, "upper_mark_eV": -1.6}}, "shares_within_0.3_eV_of_the_valence_band_top_percent": {"Fe 3d": 75, "S 3p": 17, "Sm 5d": 5, "the rest": 2}, "shares_within_0.3_eV_of_the_conduction_band_bottom_percent": {"Fe 3d": 75, "S 3p": 10, "Sm 5d": 10, "the rest": 5}, "shares_of_the_highest_filled_state_percent": {"Fe 3d": 71, "S 3p": 23, "Sm 5d": 4, "the rest": 2}, "shares_of_the_lowest_empty_state_percent": {"Fe 3d": 71, "Sm 5d": 16, "S 3p": 9, "the rest": 5}}, "structure": {"cell": {"a": 9.796, "c": 6.172}, "sites": [["Sm", "6c", 0.1539, 0.3767, 0], ["Fe", "2a", 0, 0, 0.1801], ["Ga", "2b", "1/3", "2/3", 0.5766], ["S", "2b", "1/3", "2/3", 0.2131], ["S", "6c", 0.091, 0.5696, 0.7285], ["S", "6c", 0.0993, 0.2348, 0.4204]], "relaxed_in": "r²SCAN", "starting_structure": "a measured one from the Crystallography Open Database"}, "ground_state": {"method": "r²SCAN", "program": "our DFT code", "energy_above_hull_meV_per_atom": 3, "magnetic_order_without_4f_moments": "antiferromagnetic"}, "notes_on_the_results": {"notes": ["Part of Sm 5d lies far down, among the s bands, which pull its lower mark down to −12.5 eV, and can pull its centre too, which comes out at −4.41 eV, so neither is given as a value.", "Part of Ga 4p lies far down, among the s bands, which pull its lower mark down to −13.0 eV, and can pull its centre too, which comes out at −7.12 eV, so neither is given as a value.", "The remaining notes are on the crystal's structure and ground state.", "A distortion to a lower symmetry strains the crystal by up to 0.5% and shifts atoms by up to 0.04 Å, which is averaged out in the structure that is given.", "Without a U, the gap in r²SCAN of a compound with moments on an open d shell can be several times too narrow."]}, "run_times": {"this_property": ["Our DFT code, r²SCAN single point with density of states (24 atoms, 80 k-points, 441-point k-mesh for the density of states, spin-polarised): 14 min on 16 vCPUs (AMD EPYC)."]}}